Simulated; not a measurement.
{"formula": "La4PtCu3", "space_group": "Pmm2", "property": "magnetic moments under pressure", "method": {"name": "r²SCAN, from cells of slightly less and more volume with the shape and atoms relaxed, at 0 K", "program": "dft", "known_error": "In our tests of r²SCAN on three strongly magnetic metals, the net moment's fall with pressure was within 12% of the measured one in two of them, but three times too small in YFe₂, and in 29 crystals whose d ln m/d ln V was 1 or more, another meta-GGA found no magnetic order in half, and typically differed by a factor of two in the rest."}, "notes": ["The values leave out spin–orbit coupling."], "caution": "Some of these results are doubtful; see the notes after them.", "structure": {"cell": {"a": 4.012, "b": 4.599, "c": 10.94}, "sites": [["La", "1a", 0, 0, 0], ["La", "1b", 0, 0.5, 0.2771], ["La", "1c", 0.5, 0, 0.5048], ["La", "1d", 0.5, 0.5, 0.7761], ["Pt", "1a", 0, 0, 0.7177], ["Cu", "1b", 0, 0.5, 0.5682], ["Cu", "1c", 0.5, 0, 0.2015], ["Cu", "1d", 0.5, 0.5, 0.0732]], "relaxed_in": "r²SCAN", "starting_structure": "a calculated one from the Alexandria database"}, "values": {"log_moment_slope_with_log_volume": null, "hydrostatic_bulk_modulus_GPa": 57.4}, "ground_state": {"method": "r²SCAN", "program": "dft", "energy_above_hull_meV_per_atom": 30, "magnetic_order": "ferromagnetic", "kind_of_order_is_decided_in_this_method": false}, "notes_on_the_results": {"notes": ["With 2% less and more volume (steps of 0.02 in ln V), and the shape and atoms relaxed, in the same magnetic order, the pressure changes by +1.20 and −1.10 GPa, which is a bulk modulus of 57.4 GPa. Each 1% of volume changes a by 0.33%, b by 0.29% and c by 0.38%.", "The integral of the spin density's size, which is 0.07 μB per atom, changes by −2.39% when squeezed and by +1.38% when stretched. Those make no single slope, as where the spin state changes. The squeezed side alone gives a d ln m/d ln V of 1.20 and the stretched side 0.69, and neither counts as a result.", "The remaining notes are on the crystal's structure and ground state.", "The magnetic order is undecided, since a rougher run with opposed spins, which are slight within the atomic spheres, ended near or below parallel spins and wasn't followed up. DFT often gives a metal weak moments that the real one lacks, so this one's may not be real."]}, "run_times": {"this_property": ["r²SCAN relaxation in a fixed cell, 8 runs (8 atoms, 432 k-points, spin-polarised): from 75 s (2 steps) to 2.6 min (4 steps) on 16 vCPUs (AMD EPYC), summing to 13 min."]}}